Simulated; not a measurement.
{"formula": "Tb2NiMnO6", "space_group": "P2_1/c", "property": "band gap", "method": {"name": "HSE06, without phonons or spin–orbit coupling", "program": "our DFT code", "known_error": "In our tests on 44 magnetic insulators of 3d metals, HSE06 missed the measured gap, mostly an edge of absorption, by 0.7 eV on average, and was usually too wide."}, "notes": ["The least direct gap is taken within one spin.", "Real 4f levels can lie within the gap, and absorb light below it.", "Excitations within a partly filled d shell can absorb light far below this gap.", "Coordinates of k are in the reciprocal axes of the conventional cell.", "The remaining notes are on the crystal's structure and ground state.", "Tb is calculated as trivalent, with its 4f electrons held in the core, so their moment and levels are left out. Its PAW file is pslibrary's, regenerated with an added f projector that was set by agreement with VASP.", "r²SCAN+U can choose the wrong magnetic order, or give one to a crystal that really has none."], "structure": {"cell": {"a": 5.236, "b": 5.545, "c": 9.125, "beta": 124.62}, "sites": [["Tb", "4e", 0.2307, 0.0696, 0.7491], ["Ni", "2a", 0, 0, 0], ["Mn", "2d", 0.5, 0, 0.5], ["O", "4e", 0.1543, 0.1887, 0.4501], ["O", "4e", 0.2613, 0.7093, 0.4458], ["O", "4e", 0.3601, 0.0318, 0.2581]], "relaxed_in": "r²SCAN+U (U = 2.4 eV on Ni and 1.7 eV on Mn)", "starting_structure": "a calculated one from the Materials Project"}, "values": {"band_gap_eV": 3.04, "gap_type": "indirect", "valence_top_at": "zone-boundary point k = (0.5, 0, 0)", "conduction_bottom_at": "zone-boundary point k = (0.5, 0.5, −0.5)", "least_direct_gap_eV": 3.35, "least_direct_gap_at": "zone-boundary point k = (0, 0.5, 0.5)", "sizes_of_the_largest_moments_within_atomic_spheres_μB": {"Mn": 2.7, "Ni": 1.67}}, "ground_state": {"method": "r²SCAN+U", "program": "our DFT code", "energy_above_hull_meV_per_atom": 0, "band_gap_eV": 2.09, "magnetic_order_without_4f_moments": "ferromagnetic"}, "notes_on_the_results": {"notes": ["Both edges belong to the majority spin.", "The remaining notes are on the crystal's structure and ground state.", "Tb's filled 4f level can really lie above the anions' bands, and narrow the gap greatly. Tb₂O₃'s measured optical gap is 3.8 eV (quoted by Gillen et al., arXiv:1208.0503), while in our test HSE06 gave 5.1 with Tb's 4f shell frozen."]}, "run_times": {"this_property": ["Our DFT code, HSE06 single point with band energies (20 atoms, 36 k-points, bands at 8 k-points, spin-polarised): 7.8 min on 16 vCPUs (AMD EPYC)."]}}